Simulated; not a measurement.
{"series": "interstitial O in a stack of HfO₂ on GaN(0001), by its depth at interface 1, the Ga face, (0001), of GaN under HfO₂", "what_changes": "its depth, and with it the local bonds and strain, and the potential of any built-in field, which in a glass is an accident of this small cell", "about": "These values are gathered from the members' own records, and the series may have further members that aren't given here. A pair of members is compared in the methods that have both. The methods disagree on it if two put it in opposite orders, each by more than any stated margin, and it's otherwise too close to tell if one is within that margin. Signs are counted likewise. A percentage is null where the mean size is within the margin. Agreement between methods doesn't show that they're right.", "quantities": [{"quantity": "the formation energy of charge 0, in eV, with atoms exchanged with their elements"}, {"quantity": "the level +1/0, in eV over the valence edge of GaN", "methods_and_checks": ["Plane-wave PAW DFT, with waves that fade out about a cutoff of 510 eV and end at 561, the one k-point (¼, ¼, ¼) and 0.01 eV of Gaussian smearing. The meta-GGA r²SCAN and the screened hybrid HSE06 each relaxed all the atoms, at a fixed lattice. Each cell is a periodic stack of 200 to 350 atoms or so, and a charge's images are corrected for in a model of layered dielectrics. Each charge has the lowest form that a search found near that site with the charge kept at the defect. Where a level lies outside the stack's gap, one of its charges is only metastable, and may lie several eV over a form that gives its carrier to the bands. A layer's band edges are calculated apart, in the same functional on a k-mesh, and lined up by the potential at its inner atoms. They are the bulk material's, and lack a thin layer's confinement, though a monolayer's are those of the lone sheet. A crystal's have r²SCAN's shift from spin–orbit coupling, which nothing else has, and a glass's lie in the tails of its bands. Against 10 measured levels of dangling bonds at Si and SiC under SiO₂, HSE06 was 0.58 eV off on average (28% of the gap). That failed our check, as it did no better between like cases than predicting no change. On Si its +1/0 levels were on average 0.31 eV too low (28%), and its 0/−1 levels 0.13 eV too high (12%). On SiC those of a C adatom over a second-layer C, which may not be the measured centre, were 2.01 eV too high (62%). On the hollow site, which was tried afterwards, its +1/0 level was 0.43 eV too low (13%), and its 0/−1 level 0.92 eV too high (28%). Against 46 measured levels of main-group defects in bulk crystals, placed in the middle of such stacks' channels, HSE06 gave a value for 43, and was 0.13 eV off on average (7% of the gap). That missed our marks, but beat predicting no change between like cases. Against 24 measured levels of transition metals placed likewise, HSE06 was 0.18 eV off on average (13% of the gap). That passed our check. Against 9 measured levels in insulators, which are less surely assigned, HSE06 gave a value for 7, and was 0.54 eV off on average (8% of the insulator's calculated gap), mostly too low. That missed our marks, but beat predicting no change between like cases. Against 36 measured valence offsets at insulators, HSE06 was 0.73 eV off on average (36% of their size), mostly too low. That missed our marks, but beat predicting no change between like cases. HSE06's isotropic hyperfine couplings were a median of 22% from 9 measured ones. That missed our marks, but beat predicting no change between like cases."], "members": [{"member": "in charge +1, 6.0 Å into the GaN from interface 2, the N face, (000-1), of GaN under HfO₂; in charge 0, 5.4 Å into the GaN from interface 2, the N face, (000-1), of GaN under HfO₂ (started beside N64)", "note": "In HSE06 these two charges are never the lowest together. In HSE06 these atoms have left their sites in the clean stack, by up to 2.5 Å: in charge +2 and +1, N64. The energies and levels of such a charge include that rearrangement. In HSE06's charge +2 and +1 the added atom has pushed one of the stack's own over 2 Å away. The place given is the added atom's, and the trap may lie several Å from it.", "HSE06": 1.31, "HISS": 1.78, "TASK": 0.88, "r²SCAN": 0.81}, {"member": "in charge +1, 4.0 Å into the GaN from interface 1, the Ga face, (0001), of GaN under HfO₂; in charge 0, 3.3 Å into the GaN from interface 1, the Ga face, (0001), of GaN under HfO₂ (started beside N94)", "note": "In HSE06 these atoms have left their sites in the clean stack, by up to 2.7 Å: in charge +2 and +1, N94. The energies and levels of such a charge include that rearrangement. In HSE06's charge +2 and +1 the added atom has pushed one of the stack's own over 2 Å away. The place given is the added atom's, and the trap may lie several Å from it."}, {"member": "in charge +1, 1.0 Å into the GaN from interface 1, the Ga face, (0001), of GaN under HfO₂; in charge 0, 0.3 Å into the GaN from interface 1, the Ga face, (0001), of GaN under HfO₂ (started beside O211)", "note": "In HSE06 these two charges are never the lowest together. In HSE06's charge −2 the stack has rebonded well beyond the defect, and an atom over 5 Å away has moved by over 1 Å. Its energy and levels include that rearrangement. In HSE06's charge 0 the added atom has displaced one of the stack's own, which leaves O153 as the interstitial. In HSE06's charge −2 the added atom has pushed one of the stack's own over 2 Å away. The place given is the added atom's, and the trap may lie several Å from it. In HSE06's charge −2 the atoms that have moved or rebonded reach nearly or right across the cell, so that form may need its own periodic images. A cell of twice the area gave no check of it. ", "r²SCAN": -0.08}, {"member": "in charge +1, 1.2 Å into the amorphous HfO₂ from interface 1, the Ga face, (0001), of GaN under HfO₂; in charge 0, 0.5 Å into the GaN from interface 1, the Ga face, (0001), of GaN under HfO₂ (started beside N124)", "note": "In HSE06 these atoms have left their sites in the clean stack, by up to 2.8 Å: in charge +1, N134. The energies and levels of such a charge include that rearrangement. In HSE06's charge +1 the added atom has displaced one of the stack's own, which leaves O164 as the interstitial. ", "HSE06": 1.42, "HISS": 1.74, "TASK": 0.97, "r²SCAN": 0.89}]}, {"quantity": "the level +2/0, in eV over the valence edge of GaN", "methods_and_checks": ["Plane-wave PAW DFT, with waves that fade out about a cutoff of 510 eV and end at 561, the one k-point (¼, ¼, ¼) and 0.01 eV of Gaussian smearing. The meta-GGA r²SCAN and the screened hybrid HSE06 each relaxed all the atoms, at a fixed lattice. Each cell is a periodic stack of 200 to 350 atoms or so, and a charge's images are corrected for in a model of layered dielectrics. Each charge has the lowest form that a search found near that site with the charge kept at the defect. Where a level lies outside the stack's gap, one of its charges is only metastable, and may lie several eV over a form that gives its carrier to the bands. A layer's band edges are calculated apart, in the same functional on a k-mesh, and lined up by the potential at its inner atoms. They are the bulk material's, and lack a thin layer's confinement, though a monolayer's are those of the lone sheet. A crystal's have r²SCAN's shift from spin–orbit coupling, which nothing else has, and a glass's lie in the tails of its bands. Against 10 measured levels of dangling bonds at Si and SiC under SiO₂, HSE06 was 0.58 eV off on average (28% of the gap). That failed our check, as it did no better between like cases than predicting no change. On Si its +1/0 levels were on average 0.31 eV too low (28%), and its 0/−1 levels 0.13 eV too high (12%). On SiC those of a C adatom over a second-layer C, which may not be the measured centre, were 2.01 eV too high (62%). On the hollow site, which was tried afterwards, its +1/0 level was 0.43 eV too low (13%), and its 0/−1 level 0.92 eV too high (28%). Against 46 measured levels of main-group defects in bulk crystals, placed in the middle of such stacks' channels, HSE06 gave a value for 43, and was 0.13 eV off on average (7% of the gap). That missed our marks, but beat predicting no change between like cases. Against 24 measured levels of transition metals placed likewise, HSE06 was 0.18 eV off on average (13% of the gap). That passed our check. Against 9 measured levels in insulators, which are less surely assigned, HSE06 gave a value for 7, and was 0.54 eV off on average (8% of the insulator's calculated gap), mostly too low. That missed our marks, but beat predicting no change between like cases. Against 36 measured valence offsets at insulators, HSE06 was 0.73 eV off on average (36% of their size), mostly too low. That missed our marks, but beat predicting no change between like cases. HSE06's isotropic hyperfine couplings were a median of 22% from 9 measured ones. That missed our marks, but beat predicting no change between like cases."], "members": [{"member": "in charge +2, 6.0 Å into the GaN from interface 2, the N face, (000-1), of GaN under HfO₂; in charge 0, 5.4 Å into the GaN from interface 2, the N face, (000-1), of GaN under HfO₂ (started beside N64)", "note": "In HSE06 these atoms have left their sites in the clean stack, by up to 2.5 Å: in charge +2 and +1, N64. The energies and levels of such a charge include that rearrangement. In HSE06's charge +2 and +1 the added atom has pushed one of the stack's own over 2 Å away. The place given is the added atom's, and the trap may lie several Å from it.", "HISS": 1.84, "TASK": 1.04, "r²SCAN": 0.91}, {"member": "in charge +2, 1.0 Å into the GaN from interface 1, the Ga face, (0001), of GaN under HfO₂; in charge 0, 0.3 Å into the GaN from interface 1, the Ga face, (0001), of GaN under HfO₂ (started beside O211)", "note": "In HSE06's charge −2 the stack has rebonded well beyond the defect, and an atom over 5 Å away has moved by over 1 Å. Its energy and levels include that rearrangement. In HSE06's charge 0 the added atom has displaced one of the stack's own, which leaves O153 as the interstitial. In HSE06's charge −2 the added atom has pushed one of the stack's own over 2 Å away. The place given is the added atom's, and the trap may lie several Å from it. In HSE06's charge −2 the atoms that have moved or rebonded reach nearly or right across the cell, so that form may need its own periodic images. A cell of twice the area gave no check of it. ", "TASK": 0.08}]}, {"quantity": "the formation energy of charge +1, in eV, with atoms exchanged with their elements and the Fermi level at the valence edge of GaN"}, {"quantity": "the level +2/+1, in eV over the valence edge of GaN", "methods_and_checks": ["Plane-wave PAW DFT, with waves that fade out about a cutoff of 510 eV and end at 561, the one k-point (¼, ¼, ¼) and 0.01 eV of Gaussian smearing. The meta-GGA r²SCAN and the screened hybrid HSE06 each relaxed all the atoms, at a fixed lattice. Each cell is a periodic stack of 200 to 350 atoms or so, and a charge's images are corrected for in a model of layered dielectrics. Each charge has the lowest form that a search found near that site with the charge kept at the defect. Where a level lies outside the stack's gap, one of its charges is only metastable, and may lie several eV over a form that gives its carrier to the bands. A layer's band edges are calculated apart, in the same functional on a k-mesh, and lined up by the potential at its inner atoms. They are the bulk material's, and lack a thin layer's confinement, though a monolayer's are those of the lone sheet. A crystal's have r²SCAN's shift from spin–orbit coupling, which nothing else has, and a glass's lie in the tails of its bands. Against 10 measured levels of dangling bonds at Si and SiC under SiO₂, HSE06 was 0.58 eV off on average (28% of the gap). That failed our check, as it did no better between like cases than predicting no change. On Si its +1/0 levels were on average 0.31 eV too low (28%), and its 0/−1 levels 0.13 eV too high (12%). On SiC those of a C adatom over a second-layer C, which may not be the measured centre, were 2.01 eV too high (62%). On the hollow site, which was tried afterwards, its +1/0 level was 0.43 eV too low (13%), and its 0/−1 level 0.92 eV too high (28%). Against 46 measured levels of main-group defects in bulk crystals, placed in the middle of such stacks' channels, HSE06 gave a value for 43, and was 0.13 eV off on average (7% of the gap). That missed our marks, but beat predicting no change between like cases. Against 24 measured levels of transition metals placed likewise, HSE06 was 0.18 eV off on average (13% of the gap). That passed our check. Against 9 measured levels in insulators, which are less surely assigned, HSE06 gave a value for 7, and was 0.54 eV off on average (8% of the insulator's calculated gap), mostly too low. That missed our marks, but beat predicting no change between like cases. Against 36 measured valence offsets at insulators, HSE06 was 0.73 eV off on average (36% of their size), mostly too low. That missed our marks, but beat predicting no change between like cases. HSE06's isotropic hyperfine couplings were a median of 22% from 9 measured ones. That missed our marks, but beat predicting no change between like cases."], "members": [{"member": "in charge +2, 6.0 Å into the GaN from interface 2, the N face, (000-1), of GaN under HfO₂; in charge +1, 6.0 Å into the GaN from interface 2, the N face, (000-1), of GaN under HfO₂ (started beside N64)", "note": "In HSE06 these two charges are never the lowest together. In HSE06 these atoms have left their sites in the clean stack, by up to 2.5 Å: in charge +2 and +1, N64. The energies and levels of such a charge include that rearrangement. In HSE06's charge +2 and +1 the added atom has pushed one of the stack's own over 2 Å away. The place given is the added atom's, and the trap may lie several Å from it.", "HSE06": 1.51, "HISS": 1.89, "TASK": 1.21, "r²SCAN": 1.0}, {"member": "in charge +2, 4.0 Å into the GaN from interface 1, the Ga face, (0001), of GaN under HfO₂; in charge +1, 4.0 Å into the GaN from interface 1, the Ga face, (0001), of GaN under HfO₂ (started beside N94)", "note": "In HSE06 these atoms have left their sites in the clean stack, by up to 2.7 Å: in charge +2 and +1, N94. The energies and levels of such a charge include that rearrangement. In HSE06's charge +2 and +1 the added atom has pushed one of the stack's own over 2 Å away. The place given is the added atom's, and the trap may lie several Å from it."}, {"member": "in charge +2, 1.0 Å into the GaN from interface 1, the Ga face, (0001), of GaN under HfO₂; in charge +1, 1.0 Å into the GaN from interface 1, the Ga face, (0001), of GaN under HfO₂ (started beside O211)", "note": "In HSE06 these two charges are never the lowest together. In HSE06's charge −2 the stack has rebonded well beyond the defect, and an atom over 5 Å away has moved by over 1 Å. Its energy and levels include that rearrangement. In HSE06's charge 0 the added atom has displaced one of the stack's own, which leaves O153 as the interstitial. In HSE06's charge −2 the added atom has pushed one of the stack's own over 2 Å away. The place given is the added atom's, and the trap may lie several Å from it. In HSE06's charge −2 the atoms that have moved or rebonded reach nearly or right across the cell, so that form may need its own periodic images. A cell of twice the area gave no check of it. ", "TASK": 0.3}]}, {"quantity": "the formation energy of charge +2, in eV, with atoms exchanged with their elements and the Fermi level at the valence edge of GaN"}, {"quantity": "the level 0/−2, in eV over the valence edge of GaN", "methods_and_checks": ["Plane-wave PAW DFT, with waves that fade out about a cutoff of 510 eV and end at 561, the one k-point (¼, ¼, ¼) and 0.01 eV of Gaussian smearing. The meta-GGA r²SCAN and the screened hybrid HSE06 each relaxed all the atoms, at a fixed lattice. Each cell is a periodic stack of 200 to 350 atoms or so, and a charge's images are corrected for in a model of layered dielectrics. Each charge has the lowest form that a search found near that site with the charge kept at the defect. Where a level lies outside the stack's gap, one of its charges is only metastable, and may lie several eV over a form that gives its carrier to the bands. A layer's band edges are calculated apart, in the same functional on a k-mesh, and lined up by the potential at its inner atoms. They are the bulk material's, and lack a thin layer's confinement, though a monolayer's are those of the lone sheet. A crystal's have r²SCAN's shift from spin–orbit coupling, which nothing else has, and a glass's lie in the tails of its bands. Against 10 measured levels of dangling bonds at Si and SiC under SiO₂, HSE06 was 0.58 eV off on average (28% of the gap). That failed our check, as it did no better between like cases than predicting no change. On Si its +1/0 levels were on average 0.31 eV too low (28%), and its 0/−1 levels 0.13 eV too high (12%). On SiC those of a C adatom over a second-layer C, which may not be the measured centre, were 2.01 eV too high (62%). On the hollow site, which was tried afterwards, its +1/0 level was 0.43 eV too low (13%), and its 0/−1 level 0.92 eV too high (28%). Against 46 measured levels of main-group defects in bulk crystals, placed in the middle of such stacks' channels, HSE06 gave a value for 43, and was 0.13 eV off on average (7% of the gap). That missed our marks, but beat predicting no change between like cases. Against 24 measured levels of transition metals placed likewise, HSE06 was 0.18 eV off on average (13% of the gap). That passed our check. Against 9 measured levels in insulators, which are less surely assigned, HSE06 gave a value for 7, and was 0.54 eV off on average (8% of the insulator's calculated gap), mostly too low. That missed our marks, but beat predicting no change between like cases. Against 36 measured valence offsets at insulators, HSE06 was 0.73 eV off on average (36% of their size), mostly too low. That missed our marks, but beat predicting no change between like cases. HSE06's isotropic hyperfine couplings were a median of 22% from 9 measured ones. That missed our marks, but beat predicting no change between like cases."], "members": [{"member": "in charge 0, 0.3 Å into the GaN from interface 1, the Ga face, (0001), of GaN under HfO₂; in charge −2, 0.7 Å into the amorphous HfO₂ from interface 1, the Ga face, (0001), of GaN under HfO₂ (started beside O211)", "note": "In HSE06's charge −2 the stack has rebonded well beyond the defect, and an atom over 5 Å away has moved by over 1 Å. Its energy and levels include that rearrangement. In HSE06's charge 0 the added atom has displaced one of the stack's own, which leaves O153 as the interstitial. In HSE06's charge −2 the added atom has pushed one of the stack's own over 2 Å away. The place given is the added atom's, and the trap may lie several Å from it. In HSE06's charge −2 the atoms that have moved or rebonded reach nearly or right across the cell, so that form may need its own periodic images. A cell of twice the area gave no check of it. ", "HSE06": 0.91, "HISS": 1.27, "TASK": 0.51, "r²SCAN": 0.35}, {"member": "in charge 0, 0.3 Å into the GaN from interface 1, the Ga face, (0001), of GaN under HfO₂; in charge −2, 1.1 Å into the amorphous HfO₂ from interface 1, the Ga face, (0001), of GaN under HfO₂ (started beside O163)", "note": "In HSE06's charge −1 and −2 the added atom has pushed one of the stack's own over 2 Å away. The place given is the added atom's, and the trap may lie several Å from it.", "HSE06": 1.2, "HISS": 1.67, "r²SCAN": 0.54}, {"member": "in charge 0, 3.5 Å into the amorphous HfO₂ from interface 1, the Ga face, (0001), of GaN under HfO₂; in charge −2, 3.1 Å into the amorphous HfO₂ from interface 1, the Ga face, (0001), of GaN under HfO₂ (started beside O247)", "note": "In HSE06's charge 0 the stack has rebonded well beyond the defect, and an atom over 5 Å away has moved by over 1 Å. Its energy and levels include that rearrangement. In HSE06's charge 0, −1 and −2 the atoms that have moved or rebonded reach nearly or right across the cell, so that form may need its own periodic images. A cell of twice the area gave no check of it.", "HSE06": 0.68, "HISS": 0.89, "TASK": 0.27, "r²SCAN": 0.16}, {"member": "in charge 0, 4.4 Å into the amorphous HfO₂ from interface 2, the N face, (000-1), of GaN under HfO₂; in charge −2, 4.5 Å into the amorphous HfO₂ from interface 2, the N face, (000-1), of GaN under HfO₂ (started beside O199)", "note": "Its own record counts from the other face of GaN, whose edge differs by +0.15 eV in HSE06. In HSE06 these atoms have left their sites in the clean stack, by up to 1.7 Å: in charge 0, Hf178 and O240. The energies and levels of such a charge include that rearrangement. In HSE06's charge 0, −1 and −2 the atoms that have moved or rebonded reach nearly or right across the cell, so that form may need its own periodic images. ", "HSE06": 1.17, "HISS": 1.42, "r²SCAN": 0.62}]}, {"quantity": "the level 0/−1, in eV over the valence edge of GaN", "methods_and_checks": ["Plane-wave PAW DFT, with waves that fade out about a cutoff of 510 eV and end at 561, the one k-point (¼, ¼, ¼) and 0.01 eV of Gaussian smearing. The meta-GGA r²SCAN and the screened hybrid HSE06 each relaxed all the atoms, at a fixed lattice. Each cell is a periodic stack of 200 to 350 atoms or so, and a charge's images are corrected for in a model of layered dielectrics. Each charge has the lowest form that a search found near that site with the charge kept at the defect. Where a level lies outside the stack's gap, one of its charges is only metastable, and may lie several eV over a form that gives its carrier to the bands. A layer's band edges are calculated apart, in the same functional on a k-mesh, and lined up by the potential at its inner atoms. They are the bulk material's, and lack a thin layer's confinement, though a monolayer's are those of the lone sheet. A crystal's have r²SCAN's shift from spin–orbit coupling, which nothing else has, and a glass's lie in the tails of its bands. Against 10 measured levels of dangling bonds at Si and SiC under SiO₂, HSE06 was 0.58 eV off on average (28% of the gap). That failed our check, as it did no better between like cases than predicting no change. On Si its +1/0 levels were on average 0.31 eV too low (28%), and its 0/−1 levels 0.13 eV too high (12%). On SiC those of a C adatom over a second-layer C, which may not be the measured centre, were 2.01 eV too high (62%). On the hollow site, which was tried afterwards, its +1/0 level was 0.43 eV too low (13%), and its 0/−1 level 0.92 eV too high (28%). Against 46 measured levels of main-group defects in bulk crystals, placed in the middle of such stacks' channels, HSE06 gave a value for 43, and was 0.13 eV off on average (7% of the gap). That missed our marks, but beat predicting no change between like cases. Against 24 measured levels of transition metals placed likewise, HSE06 was 0.18 eV off on average (13% of the gap). That passed our check. Against 9 measured levels in insulators, which are less surely assigned, HSE06 gave a value for 7, and was 0.54 eV off on average (8% of the insulator's calculated gap), mostly too low. That missed our marks, but beat predicting no change between like cases. Against 36 measured valence offsets at insulators, HSE06 was 0.73 eV off on average (36% of their size), mostly too low. That missed our marks, but beat predicting no change between like cases. HSE06's isotropic hyperfine couplings were a median of 22% from 9 measured ones. That missed our marks, but beat predicting no change between like cases."], "members": [{"member": "in charge 0, 0.3 Å into the GaN from interface 1, the Ga face, (0001), of GaN under HfO₂; in charge −1, 1.0 Å into the amorphous HfO₂ from interface 1, the Ga face, (0001), of GaN under HfO₂ (started beside O163)", "note": "In HSE06 these two charges are never the lowest together. In HSE06's charge −1 and −2 the added atom has pushed one of the stack's own over 2 Å away. The place given is the added atom's, and the trap may lie several Å from it.", "HSE06": 1.87, "HISS": 2.51, "r²SCAN": 0.98}, {"member": "in charge 0, 3.5 Å into the amorphous HfO₂ from interface 1, the Ga face, (0001), of GaN under HfO₂; in charge −1, 3.5 Å into the amorphous HfO₂ from interface 1, the Ga face, (0001), of GaN under HfO₂ (started beside O247)", "note": "In HSE06 these two charges are never the lowest together. In HSE06's charge 0 the stack has rebonded well beyond the defect, and an atom over 5 Å away has moved by over 1 Å. Its energy and levels include that rearrangement. In HSE06's charge 0, −1 and −2 the atoms that have moved or rebonded reach nearly or right across the cell, so that form may need its own periodic images. A cell of twice the area gave no check of it.", "HSE06": 1.24, "HISS": 1.63, "TASK": 0.48, "r²SCAN": 0.46}, {"member": "in charge 0, 4.4 Å into the amorphous HfO₂ from interface 2, the N face, (000-1), of GaN under HfO₂; in charge −1, 4.4 Å into the amorphous HfO₂ from interface 2, the N face, (000-1), of GaN under HfO₂ (started beside O199)", "note": "In HSE06 these two charges are never the lowest together. Its own record counts from the other face of GaN, whose edge differs by +0.15 eV in HSE06. In HSE06 these atoms have left their sites in the clean stack, by up to 1.7 Å: in charge 0, Hf178 and O240. The energies and levels of such a charge include that rearrangement. In HSE06's charge 0, −1 and −2 the atoms that have moved or rebonded reach nearly or right across the cell, so that form may need its own periodic images. ", "HSE06": 1.55, "HISS": 1.73}]}, {"quantity": "the formation energy of charge −2, in eV, with atoms exchanged with their elements and the Fermi level at the valence edge of GaN"}, {"quantity": "the formation energy of charge −1, in eV, with atoms exchanged with their elements and the Fermi level at the valence edge of GaN"}, {"quantity": "the level −1/−2, in eV over the valence edge of GaN", "methods_and_checks": ["Plane-wave PAW DFT, with waves that fade out about a cutoff of 510 eV and end at 561, the one k-point (¼, ¼, ¼) and 0.01 eV of Gaussian smearing. The meta-GGA r²SCAN and the screened hybrid HSE06 each relaxed all the atoms, at a fixed lattice. Each cell is a periodic stack of 200 to 350 atoms or so, and a charge's images are corrected for in a model of layered dielectrics. Each charge has the lowest form that a search found near that site with the charge kept at the defect. Where a level lies outside the stack's gap, one of its charges is only metastable, and may lie several eV over a form that gives its carrier to the bands. A layer's band edges are calculated apart, in the same functional on a k-mesh, and lined up by the potential at its inner atoms. They are the bulk material's, and lack a thin layer's confinement, though a monolayer's are those of the lone sheet. A crystal's have r²SCAN's shift from spin–orbit coupling, which nothing else has, and a glass's lie in the tails of its bands. Against 10 measured levels of dangling bonds at Si and SiC under SiO₂, HSE06 was 0.58 eV off on average (28% of the gap). That failed our check, as it did no better between like cases than predicting no change. On Si its +1/0 levels were on average 0.31 eV too low (28%), and its 0/−1 levels 0.13 eV too high (12%). On SiC those of a C adatom over a second-layer C, which may not be the measured centre, were 2.01 eV too high (62%). On the hollow site, which was tried afterwards, its +1/0 level was 0.43 eV too low (13%), and its 0/−1 level 0.92 eV too high (28%). Against 46 measured levels of main-group defects in bulk crystals, placed in the middle of such stacks' channels, HSE06 gave a value for 43, and was 0.13 eV off on average (7% of the gap). That missed our marks, but beat predicting no change between like cases. Against 24 measured levels of transition metals placed likewise, HSE06 was 0.18 eV off on average (13% of the gap). That passed our check. Against 9 measured levels in insulators, which are less surely assigned, HSE06 gave a value for 7, and was 0.54 eV off on average (8% of the insulator's calculated gap), mostly too low. That missed our marks, but beat predicting no change between like cases. Against 36 measured valence offsets at insulators, HSE06 was 0.73 eV off on average (36% of their size), mostly too low. That missed our marks, but beat predicting no change between like cases. HSE06's isotropic hyperfine couplings were a median of 22% from 9 measured ones. That missed our marks, but beat predicting no change between like cases."], "members": [{"member": "in charge −1, 1.0 Å into the amorphous HfO₂ from interface 1, the Ga face, (0001), of GaN under HfO₂; in charge −2, 1.1 Å into the amorphous HfO₂ from interface 1, the Ga face, (0001), of GaN under HfO₂ (started beside O163)", "note": "In HSE06 these two charges are never the lowest together. In HSE06's charge −1 and −2 the added atom has pushed one of the stack's own over 2 Å away. The place given is the added atom's, and the trap may lie several Å from it.", "HSE06": 0.53, "HISS": 0.84, "TASK": 0.03, "r²SCAN": 0.1}, {"member": "in charge −1, 3.5 Å into the amorphous HfO₂ from interface 1, the Ga face, (0001), of GaN under HfO₂; in charge −2, 3.1 Å into the amorphous HfO₂ from interface 1, the Ga face, (0001), of GaN under HfO₂ (started beside O247)", "note": "In HSE06 these two charges are never the lowest together. In HSE06's charge 0 the stack has rebonded well beyond the defect, and an atom over 5 Å away has moved by over 1 Å. Its energy and levels include that rearrangement. In HSE06's charge 0, −1 and −2 the atoms that have moved or rebonded reach nearly or right across the cell, so that form may need its own periodic images. A cell of twice the area gave no check of it.", "HSE06": 0.12, "TASK": 0.06, "r²SCAN": -0.14}, {"member": "in charge −1, 4.4 Å into the amorphous HfO₂ from interface 2, the N face, (000-1), of GaN under HfO₂; in charge −2, 4.5 Å into the amorphous HfO₂ from interface 2, the N face, (000-1), of GaN under HfO₂ (started beside O199)", "note": "In HSE06 these two charges are never the lowest together. Its own record counts from the other face of GaN, whose edge differs by +0.15 eV in HSE06. In HSE06 these atoms have left their sites in the clean stack, by up to 1.7 Å: in charge 0, Hf178 and O240. The energies and levels of such a charge include that rearrangement. In HSE06's charge 0, −1 and −2 the atoms that have moved or rebonded reach nearly or right across the cell, so that form may need its own periodic images. ", "HSE06": 0.78, "HISS": 1.11, "TASK": 0.05, "r²SCAN": 0.25}]}]}